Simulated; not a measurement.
{"formula": "YHfF7", "space_group": "P2_1", "property": "Pockels effect", "method": {"name": "r²SCAN perturbation theory for χ⁽²⁾, the Raman tensors, the Born charges and the vibrations at Γ, in a clamped cell at 0 K and at low optical frequency", "program": "The DFT code, with our own scripts for combining those by Veithen, Gonze and Ghosez's formula", "known_error": "In our tests on ten bulk crystals with gaps over 1.5 eV in r²SCAN, a main entry was typically 16% from the measured one and 0.6 to 1.3 times it, but three or four times off against films of AlN and GaN, and other entries were rougher."}, "notes": ["r is in Voigt's notation, with x along a, y along b and z normal to both. Symmetry gives the entries that aren't listed, and all change sign in the inverted crystal.", "Each largest value is over all polarisations of the light and directions of the field. The field's sense, which isn't given, is the one that makes r positive, and its parts' signs follow that.", "A field E changes the refractive index n by −n³rE/2.", "The electrons' and the ions' parts are given for the six largest entries only.", "The values leave out spin–orbit coupling.", "The remaining notes are on the crystal's structure and ground state.", "The gap of a halide in r²SCAN is typically 25 to 35% too narrow, by our tests."], "caution": "Some of these results are doubtful; see the notes after them.", "values": {"largest_r_pm_per_V": 0.5, "largest_n3r_pm_per_V": 1.61, "largest_n3r_over_the_permittivity_along_the_field_pm_per_V": 0.21, "of_the_largest_r": {"light_polarised": "along b", "field": "along b", "electrons_part_pm_per_V": 0.01, "ions_part_pm_per_V": 0.48, "clamped_permittivity_along_the_field": 7.68, "vibrations_that_give_most": [{"frequency_cm-1": 145, "part_pm_per_V": 0.21, "kinetic_energy": "93% on F"}]}, "r_pm_per_V": {"r22": 0.5, "r32": 0.23, "r12": -0.15, "r43": 0.12, "r52": 0.07, "r61": 0.04, "r41": -0.04, "r63": -0.01}, "electrons_parts_pm_per_V": {"r22": 0.01, "r32": 0.02, "r12": 0.0, "r43": 0.02, "r52": 0.03, "r61": 0.0}, "ions_parts_pm_per_V": {"r22": 0.48, "r32": 0.21, "r12": -0.14, "r43": 0.11, "r52": 0.05, "r61": 0.04}, "refractive_indices_for_light_polarised": {"at θ = 79° from z and φ = 0° from x": 1.475, "along b": 1.482, "at θ = 11° from z and φ = 180° from x": 1.486}}, "structure": {"cell": {"a": 6.021, "b": 5.748, "c": 8.196, "beta": 103.04}, "sites": [["Y", "2a", 0.153, 0, 0.1872], ["Hf", "2a", 0.3154, 0.9922, 0.7256], ["F", "2a", 0.04, 0.2955, 0.0186], ["F", "2a", 0.0686, 0.2299, 0.7086], ["F", "2a", 0.0999, 0.7222, 0.7089], ["F", "2a", 0.2662, -0.0019, 0.4767], ["F", "2a", 0.3629, 0.9898, 0.9748], ["F", "2a", 0.4395, 0.2535, 0.2655], ["F", "2a", 0.4337, 0.729, 0.2546]], "relaxed_in": "r²SCAN", "starting_structure": "a calculated one from the Materials Project"}, "ground_state": {"method": "r²SCAN", "program": "dft", "energy_above_hull_meV_per_atom": 14, "magnetic_order": "none"}, "notes_on_the_results": {"notes": ["The electrons' response keeps r²SCAN's own gap, which is about 7.6 eV on its k-mesh, though a mesh can miss the band edges. The cell is clamped, as above its acoustic resonances, so the part that a piezoelectric strain adds is left out.", "With the force constants stiffer by an assumed error of 0.06 eV/Å², the largest r would be about 0.46 pm/V. With them as much softer, it could change far more.", "The product n³r is largest for about the same light and field as r.", "The ratio of n³r to the clamped permittivity along the field is largest for about the same light and field as r."]}, "run_times": {"this_property": ["r²SCAN DFPT Raman tensors and χ⁽²⁾ with their ground state (18 atoms, 18 k-points, 48-point k-mesh for the density and further k-points of its own for the field's response): 67 s on 16 vCPUs (AMD EPYC).", "r²SCAN DFPT Γ-point phonons, permittivity and Born charges with their ground state (18 atoms, 36 k-points, further k-points of its own for the field's response): 5 s on one H100 GPU.", "Together these used 18 vCPU-minutes and 5 s of an H100."]}}